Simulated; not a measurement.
{"material": "monolayer arsenene on Pt(100)", "family": "contacts to monolayer semiconductors", "design": {"channel": "arsenene", "contact": "Pt", "face": "(100)"}, "system": "monolayer arsenene on Pt(100)", "channel": "arsenene", "contact": "Pt", "contact_structure": "fcc", "contact_face": "(100)", "method": "One unstrained sheet on a slab of the contact, relaxed in r²SCAN+rVV10 by our DFT code, with 0.1 eV of Gaussian smearing, from a structure that the learned potential PET-MAD had chosen and relaxed. The free sheet's HSE06 band edges, with spin–orbit shifts from r²SCAN in VASP, are placed by the electrostatic potential at the sheet's innermost atoms. The values are the cells' weighted mean.", "check_against_measurements": {"summary": "Against published spectra of 18 monolayers on clean conductors (such as those of Bruix et al.), hole barriers were 0.20 eV off (root mean square, and 0.64 at worst), and the change from one channel to another 0.13 eV off, while three monolayer transistors' electron barriers (Xing et al. and Liu et al.) were 0.16 to 0.63 eV under the calculated ones. The change from one contact to another is much less sure: in those spectra it was 0.23 eV off, no better than predicting no change (0.20), and in devices, mostly of thicker flakes that were calculated as one sheet, it was 0.34 eV off against 0.42, a gain that rests on one laboratory's series, with only 5 of 14 large calculated changes measured at half their size or more. One more measured contact gave no result, as its relaxation didn't settle. A later comparison, with one spectrum each of MoSSe, WSSe, PtTe₂, phosphorene, arsenene and PbI₂ (such as that of Sakano et al.), was worse: their hole barriers were 0.38 eV off (0.73 for phosphorene), and a change of channel 0.41 eV, against 0.73 for predicting none. Beyond those, only the dichalcogenides of Mo and W, PtSe₂, InSe and GaSe were compared. The other properties, the metallic compounds and most of the other contacts weren't.", "properties": {"electron barrier": {"bar": "missed, with an error of 0.23 eV in a change of contact in spectra, against 0.20 for predicting no change, though it met the bar in devices and, over all the spectra, for a change of channel", "least_change_taken_as_resolved": "0.45 eV"}, "hole barrier": {"bar": "missed, with an error of 0.23 eV in a change of contact in spectra, against 0.20 for predicting no change, though it met the bar in devices and, over all the spectra, for a change of channel", "least_change_taken_as_resolved": "0.45 eV"}}, "failed": {"a barrier's change between two contacts, against spectra": "an error in a change of 0.23 eV, against a bar of 0.40 and 0.20 for predicting no change, though it beat that against devices"}}, "limits": "This is an ideal, clean and static contact to an undoped sheet, unlike a metal that is evaporated straight onto one. The free sheet's edges are moved rigidly, which leaves out the contact's screening of the gap and the mixing of their states. Barriers read from transistors can be far lower. Only pure Fe, Co and Ni have spin, and no charge density wave is looked for, though a contact's free top layer can relax into one. The sheet can shift one thin slab's work function by up to about 0.3 eV.", "caution": "Some of these results are doubtful; see the notes after them.", "definitions": "The electron barrier is the sheet's conduction edge less the Fermi level, and the hole barrier the Fermi level less its valence edge. The spacing is between the two facing planes of atoms. The work of separation parts the two without letting either relax.", "free_sheet": {"structure": "buckled honeycomb", "lattice_A": [3.559, 3.559], "ionisation_energy_eV": 5.683, "electron_affinity_eV": 3.578}, "values": {"electron_barrier_eV": 0.904, "hole_barrier_eV": 1.201, "work_function_of_slab_underside_eV": 5.816, "vacuum_level_change_on_adding_sheet_eV": -1.122, "rigid_work_of_separation_J_per_m2": 2.265, "spacing_between_outer_planes_A": 2.127}, "cells": [{"contact_thickness": "5 planes", "contact_strains": [0.0037, -0.0066], "area_A2": 153.61, "weight": 0.5, "values": {"electron_barrier_eV": 0.898, "hole_barrier_eV": 1.207, "work_function_of_slab_underside_eV": 5.805, "vacuum_level_change_on_adding_sheet_eV": -1.115, "rigid_work_of_separation_J_per_m2": 2.25, "spacing_between_outer_planes_A": 2.128}, "largest_force_eV_per_A": 0.034, "structure_from_learned_potential": {"cell_A": [[0.0, 6.165, 0.0], [-24.916, 0.0, 0.0], [0.0, 0.0, 25.602]], "symbols": ["As", "As", "As", "As", "As", "As", "As", "As", "As", "As", "As", "As", "As", "As", "As", "As", "As", "As", "As", "As", "As", "As", "As", "As", "As", "As", "As", "As", "Pt", "Pt", "Pt", "Pt", "Pt", "Pt", "Pt", "Pt", "Pt", "Pt", "Pt", "Pt", "Pt", "Pt", "Pt", "Pt", "Pt", "Pt", "Pt", "Pt", "Pt", "Pt", "Pt", "Pt", "Pt", "Pt", "Pt", "Pt", "Pt", "Pt", "Pt", "Pt", "Pt", "Pt", "Pt", "Pt", "Pt", "Pt", "Pt", "Pt", "Pt", "Pt", "Pt", "Pt", "Pt", "Pt", "Pt", "Pt", "Pt", "Pt", "Pt", "Pt", "Pt", "Pt", "Pt", "Pt", "Pt", "Pt", "Pt", "Pt", "Pt", "Pt", "Pt", "Pt", "Pt", "Pt", "Pt", "Pt", "Pt", "Pt", "Pt", "Pt", "Pt", "Pt", "Pt", "Pt", "Pt", "Pt", "Pt", "Pt", "Pt", "Pt", "Pt", "Pt", "Pt", "Pt", "Pt", "Pt", "Pt", "Pt", "Pt", "Pt", "Pt", "Pt", "Pt", "Pt", "Pt", "Pt", "Pt", "Pt"], "positions_A": [[-24.385, 0.229, 17.196], [-22.426, 1.324, 18.241], [-26.116, 3.265, 17.206], [-24.292, 4.33, 18.538], [-20.519, 0.464, 16.745], [-18.764, 1.469, 18.461], [-22.556, 3.461, 16.999], [-20.638, 4.521, 18.231], [-17.097, 0.426, 16.985], [-15.284, 1.47, 18.356], [-18.809, 3.417, 16.965], [-17.013, 4.549, 18.36], [-13.405, 0.455, 17.095], [-11.741, 1.5, 18.594], [-15.131, 3.571, 16.949], [-13.498, 4.576, 18.531], [-9.97, 0.491, 17.183], [-8.209, 1.471, 18.536], [-11.713, 3.532, 17.215], [-9.936, 4.575, 18.516], [-6.473, 0.318, 17.238], [-4.676, 1.302, 18.547], [-8.192, 3.528, 17.04], [-6.524, 4.439, 18.602], [-2.953, 0.242, 17.036], [-1.248, 1.215, 18.57], [-4.77, 3.381, 17.241], [-2.964, 4.378, 18.526], [-2.469, 4.988, 14.946], [-1.247, 2.539, 14.958], [0.009, 0.03, 14.934], [-4.958, 3.705, 14.942], [-3.715, 1.258, 14.926], [-8.719, 4.922, 14.957], [-7.474, 2.474, 14.927], [-6.238, 0.025, 14.939], [-11.225, 3.696, 14.93], [-9.963, 1.206, 14.931], [-14.965, 4.938, 14.916], [-13.73, 2.468, 14.979], [-12.476, 0.012, 14.927], [-17.442, 3.691, 14.929], [-16.18, 1.237, 14.901], [-21.179, 4.934, 14.917], [-19.964, 2.456, 14.958], [-18.685, 6.144, 14.961], [-23.655, 3.694, 14.894], [-22.405, 1.224, 14.89], [-1.869, 0.616, 12.915], [-0.623, 4.316, 12.915], [-24.293, 1.85, 12.915], [-4.36, 5.549, 12.915], [-3.114, 3.082, 12.915], [-8.098, 0.616, 12.915], [-6.852, 4.316, 12.915], [-5.606, 1.85, 12.915], [-10.589, 5.549, 12.915], [-9.344, 3.082, 12.915], [-14.327, 0.616, 12.915], [-13.081, 4.316, 12.915], [-11.835, 1.85, 12.915], [-16.818, 5.549, 12.915], [-15.572, 3.082, 12.915], [-20.556, 0.616, 12.915], [-19.31, 4.316, 12.915], [-18.064, 1.85, 12.915], [-23.047, 5.549, 12.915], [-21.801, 3.082, 12.915], [-1.246, 2.466, 10.919], [0.0, 0.0, 10.919], [-23.67, 3.699, 10.919], [-3.737, 1.233, 10.919], [-2.492, 4.932, 10.919], [-7.475, 2.466, 10.919], [-6.229, 0.0, 10.919], [-4.983, 3.699, 10.919], [-9.966, 1.233, 10.919], [-8.721, 4.932, 10.919], [-13.704, 2.466, 10.919], [-12.458, 0.0, 10.919], [-11.212, 3.699, 10.919], [-16.195, 1.233, 10.919], [-14.95, 4.932, 10.919], [-19.933, 2.466, 10.919], [-18.687, 0.0, 10.919], [-17.441, 3.699, 10.919], [-22.424, 1.233, 10.919], [-21.178, 4.932, 10.919], [-0.623, 4.316, 8.93], [-24.293, 1.85, 8.93], [-23.047, 5.549, 8.93], [-3.114, 3.082, 8.93], [-1.869, 0.616, 8.93], [-6.852, 4.316, 8.93], [-5.606, 1.85, 8.93], [-4.36, 5.549, 8.93], [-9.344, 3.082, 8.93], [-8.098, 0.616, 8.93], [-13.081, 4.316, 8.93], [-11.835, 1.85, 8.93], [-10.589, 5.549, 8.93], [-15.572, 3.082, 8.93], [-14.327, 0.616, 8.93], [-19.31, 4.316, 8.93], [-18.064, 1.85, 8.93], [-16.818, 5.549, 8.93], [-21.801, 3.082, 8.93], [-20.556, 0.616, 8.93], [0.0, 0.0, 7.0], [-23.67, 3.699, 7.0], [-22.424, 1.233, 7.0], [-2.492, 4.932, 7.0], [-1.246, 2.466, 7.0], [-6.229, 0.0, 7.0], [-4.983, 3.699, 7.0], [-3.737, 1.233, 7.0], [-8.721, 4.932, 7.0], [-7.475, 2.466, 7.0], [-12.458, 0.0, 7.0], [-11.212, 3.699, 7.0], [-9.966, 1.233, 7.0], [-14.95, 4.932, 7.0], [-13.704, 2.466, 7.0], [-18.687, 0.0, 7.0], [-17.441, 3.699, 7.0], [-16.195, 1.233, 7.0], [-21.178, 4.932, 7.0], [-19.933, 2.466, 7.0]]}, "structure_after_dft": {"cell_A": [[0.0, 6.165, 0.0], [-24.916, 0.0, 0.0], [0.0, 0.0, 25.602]], "symbols": ["As", "As", "As", "As", "As", "As", "As", "As", "As", "As", "As", "As", "As", "As", "As", "As", "As", "As", "As", "As", "As", "As", "As", "As", "As", "As", "As", "As", "Pt", "Pt", "Pt", "Pt", "Pt", "Pt", "Pt", "Pt", "Pt", "Pt", "Pt", "Pt", "Pt", "Pt", "Pt", "Pt", "Pt", "Pt", "Pt", "Pt", "Pt", "Pt", "Pt", "Pt", "Pt", "Pt", "Pt", "Pt", "Pt", "Pt", "Pt", "Pt", "Pt", "Pt", "Pt", "Pt", "Pt", "Pt", "Pt", "Pt", "Pt", "Pt", "Pt", "Pt", "Pt", "Pt", "Pt", "Pt", "Pt", "Pt", "Pt", "Pt", "Pt", "Pt", "Pt", "Pt", "Pt", "Pt", "Pt", "Pt", "Pt", "Pt", "Pt", "Pt", "Pt", "Pt", "Pt", "Pt", "Pt", "Pt", "Pt", "Pt", "Pt", "Pt", "Pt", "Pt", "Pt", "Pt", "Pt", "Pt", "Pt", "Pt", "Pt", "Pt", "Pt", "Pt", "Pt", "Pt", "Pt", "Pt", "Pt", "Pt", "Pt", "Pt", "Pt", "Pt", "Pt", "Pt", "Pt", "Pt"], "positions_A": [[-24.391, 0.284, 17.194], [-22.426, 1.336, 18.248], [-26.142, 3.353, 17.142], [-24.308, 4.376, 18.52], [-20.589, 0.514, 16.609], [-18.839, 1.486, 18.384], [-22.581, 3.478, 16.995], [-20.665, 4.582, 18.177], [-17.142, 0.447, 16.949], [-15.342, 1.511, 18.342], [-18.829, 3.457, 16.93], [-17.029, 4.583, 18.337], [-13.465, 0.506, 17.01], [-11.775, 1.478, 18.536], [-15.191, 3.578, 16.887], [-13.553, 4.613, 18.454], [-9.991, 0.461, 17.143], [-8.256, 1.484, 18.51], [-11.749, 3.535, 17.19], [-9.961, 4.544, 18.502], [-6.486, 0.336, 17.232], [-4.68, 1.312, 18.538], [-8.213, 3.529, 16.983], [-6.56, 4.44, 18.571], [-2.961, 0.27, 16.989], [-1.274, 1.296, 18.519], [-4.774, 3.405, 17.239], [-2.986, 4.431, 18.53], [-2.442, 4.98, 14.954], [-1.236, 2.501, 14.905], [0.026, 0.02, 14.915], [-4.945, 3.717, 14.917], [-3.722, 1.257, 14.891], [-8.715, 4.93, 14.947], [-7.452, 2.475, 14.899], [-6.226, 0.011, 14.915], [-11.214, 3.692, 14.898], [-9.948, 1.232, 14.895], [-14.944, 4.938, 14.871], [-13.735, 2.448, 14.991], [-12.446, -0.003, 14.884], [-17.434, 3.678, 14.91], [-16.186, 1.222, 14.867], [-21.179, 4.906, 14.89], [-19.952, 2.459, 14.921], [-18.687, 6.14, 14.926], [-23.672, 3.698, 14.881], [-22.412, 1.23, 14.861], [-1.869, 0.616, 12.886], [-0.623, 4.316, 12.886], [-24.293, 1.85, 12.886], [-4.36, 5.549, 12.886], [-3.114, 3.082, 12.886], [-8.098, 0.616, 12.886], [-6.852, 4.316, 12.886], [-5.606, 1.85, 12.886], [-10.589, 5.549, 12.886], [-9.344, 3.082, 12.886], [-14.327, 0.616, 12.886], [-13.081, 4.316, 12.886], [-11.835, 1.85, 12.886], [-16.818, 5.549, 12.886], [-15.572, 3.082, 12.886], [-20.556, 0.616, 12.886], [-19.31, 4.316, 12.886], [-18.064, 1.85, 12.886], [-23.047, 5.549, 12.886], [-21.801, 3.082, 12.886], [-1.246, 2.466, 10.922], [0.0, 0.0, 10.922], [-23.67, 3.699, 10.922], [-3.737, 1.233, 10.922], [-2.492, 4.932, 10.922], [-7.475, 2.466, 10.922], [-6.229, 0.0, 10.922], [-4.983, 3.699, 10.922], [-9.966, 1.233, 10.922], [-8.721, 4.932, 10.922], [-13.704, 2.466, 10.922], [-12.458, 0.0, 10.922], [-11.212, 3.699, 10.922], [-16.195, 1.233, 10.922], [-14.95, 4.932, 10.922], [-19.933, 2.466, 10.922], [-18.687, 0.0, 10.922], [-17.441, 3.699, 10.922], [-22.424, 1.233, 10.922], [-21.178, 4.932, 10.922], [-0.623, 4.316, 8.975], [-24.293, 1.85, 8.975], [-23.047, 5.549, 8.975], [-3.114, 3.082, 8.975], [-1.869, 0.616, 8.975], [-6.852, 4.316, 8.975], [-5.606, 1.85, 8.975], [-4.36, 5.549, 8.975], [-9.344, 3.082, 8.975], [-8.098, 0.616, 8.975], [-13.081, 4.316, 8.975], [-11.835, 1.85, 8.975], [-10.589, 5.549, 8.975], [-15.572, 3.082, 8.975], [-14.327, 0.616, 8.975], [-19.31, 4.316, 8.975], [-18.064, 1.85, 8.975], [-16.818, 5.549, 8.975], [-21.801, 3.082, 8.975], [-20.556, 0.616, 8.975], [0.0, 0.0, 7.062], [-23.67, 3.699, 7.062], [-22.424, 1.233, 7.062], [-2.492, 4.932, 7.062], [-1.246, 2.466, 7.062], [-6.229, 0.0, 7.062], [-4.983, 3.699, 7.062], [-3.737, 1.233, 7.062], [-8.721, 4.932, 7.062], [-7.475, 2.466, 7.062], [-12.458, 0.0, 7.062], [-11.212, 3.699, 7.062], [-9.966, 1.233, 7.062], [-14.95, 4.932, 7.062], [-13.704, 2.466, 7.062], [-18.687, 0.0, 7.062], [-17.441, 3.699, 7.062], [-16.195, 1.233, 7.062], [-21.178, 4.932, 7.062], [-19.933, 2.466, 7.062]]}}, {"contact_thickness": "6 planes", "contact_strains": [0.0037, -0.0066], "area_A2": 153.61, "weight": 0.5, "values": {"electron_barrier_eV": 0.91, "hole_barrier_eV": 1.195, "work_function_of_slab_underside_eV": 5.827, "vacuum_level_change_on_adding_sheet_eV": -1.128, "rigid_work_of_separation_J_per_m2": 2.279, "spacing_between_outer_planes_A": 2.125}, "largest_force_eV_per_A": 0.034, "structure_from_learned_potential": {"cell_A": [[0.0, 6.165, 0.0], [-24.916, 0.0, 0.0], [0.0, 0.0, 27.599]], "symbols": ["As", "As", "As", "As", "As", "As", "As", "As", "As", "As", "As", "As", "As", "As", "As", "As", "As", "As", "As", "As", "As", "As", "As", "As", "As", "As", "As", "As", "Pt", "Pt", "Pt", "Pt", "Pt", "Pt", "Pt", "Pt", "Pt", "Pt", "Pt", "Pt", "Pt", "Pt", "Pt", "Pt", "Pt", "Pt", "Pt", "Pt", "Pt", "Pt", "Pt", "Pt", "Pt", "Pt", "Pt", "Pt", "Pt", "Pt", "Pt", "Pt", "Pt", "Pt", "Pt", "Pt", "Pt", "Pt", "Pt", "Pt", "Pt", "Pt", "Pt", "Pt", "Pt", "Pt", "Pt", "Pt", "Pt", "Pt", "Pt", "Pt", "Pt", "Pt", "Pt", "Pt", "Pt", "Pt", "Pt", "Pt", "Pt", "Pt", "Pt", "Pt", "Pt", "Pt", "Pt", "Pt", "Pt", "Pt", "Pt", "Pt", "Pt", "Pt", "Pt", "Pt", "Pt", "Pt", "Pt", "Pt", "Pt", "Pt", "Pt", "Pt", "Pt", "Pt", "Pt", "Pt", "Pt", "Pt", "Pt", "Pt", "Pt", "Pt", "Pt", "Pt", "Pt", "Pt", "Pt", "Pt", "Pt", "Pt", "Pt", "Pt", "Pt", "Pt", "Pt", "Pt", "Pt", "Pt", "Pt", "Pt", "Pt", "Pt", "Pt", "Pt", "Pt", "Pt", "Pt", "Pt"], "positions_A": [[-22.123, 5.386, 19.097], [-20.455, 6.429, 20.592], [-23.85, 8.507, 18.949], [-22.213, 9.506, 20.531], [-18.688, 5.414, 19.178], [-16.928, 6.392, 20.533], [-20.431, 8.46, 19.212], [-18.653, 9.498, 20.513], [-15.191, 5.239, 19.237], [-13.393, 6.225, 20.541], [-16.91, 8.45, 19.037], [-15.241, 9.359, 20.599], [-11.668, 5.168, 19.032], [-9.965, 6.143, 20.567], [-13.487, 8.305, 19.236], [-11.682, 9.303, 20.522], [-8.185, 5.159, 19.194], [-6.228, 6.257, 20.24], [-9.916, 8.193, 19.203], [-8.094, 9.259, 20.535], [-4.322, 5.399, 18.743], [-2.568, 6.404, 20.458], [-6.356, 8.394, 18.996], [-4.441, 9.458, 20.23], [-0.9, 5.362, 18.983], [0.912, 6.405, 20.355], [-2.612, 8.354, 18.964], [-0.816, 9.486, 20.359], [-2.488, 4.912, 16.956], [-1.247, 2.458, 16.926], [0.017, 0.006, 16.898], [-4.982, 3.7, 16.914], [-3.768, 1.223, 16.956], [-8.711, 4.958, 16.931], [-7.458, 2.458, 16.891], [-6.21, -0.01, 16.886], [-11.189, 3.752, 16.941], [-9.966, 1.302, 16.953], [-14.958, 4.954, 16.935], [-13.678, 2.469, 16.938], [-12.435, 0.023, 16.923], [-17.438, 3.688, 16.955], [-16.194, 1.239, 16.922], [-21.199, 4.948, 16.926], [-19.945, 2.467, 16.926], [-18.685, 6.139, 16.927], [-23.686, 3.707, 16.913], [-22.45, 1.239, 16.976], [-1.869, 0.616, 14.915], [-0.623, 4.316, 14.915], [-24.293, 1.85, 14.915], [-4.36, 5.549, 14.915], [-3.114, 3.082, 14.915], [-8.098, 0.616, 14.915], [-6.852, 4.316, 14.915], [-5.606, 1.85, 14.915], [-10.589, 5.549, 14.915], [-9.344, 3.082, 14.915], [-14.327, 0.616, 14.915], [-13.081, 4.316, 14.915], [-11.835, 1.85, 14.915], [-16.818, 5.549, 14.915], [-15.572, 3.082, 14.915], [-20.556, 0.616, 14.915], [-19.31, 4.316, 14.915], [-18.064, 1.85, 14.915], [-23.047, 5.549, 14.915], [-21.801, 3.082, 14.915], [-1.246, 2.466, 12.914], [0.0, 0.0, 12.914], [-23.67, 3.699, 12.914], [-3.737, 1.233, 12.914], [-2.492, 4.932, 12.914], [-7.475, 2.466, 12.914], [-6.229, 0.0, 12.914], [-4.983, 3.699, 12.914], [-9.966, 1.233, 12.914], [-8.721, 4.932, 12.914], [-13.704, 2.466, 12.914], [-12.458, 0.0, 12.914], [-11.212, 3.699, 12.914], [-16.195, 1.233, 12.914], [-14.95, 4.932, 12.914], [-19.933, 2.466, 12.914], [-18.687, 0.0, 12.914], [-17.441, 3.699, 12.914], [-22.424, 1.233, 12.914], [-21.178, 4.932, 12.914], [-0.623, 4.316, 10.919], [-24.293, 1.85, 10.919], [-23.047, 5.549, 10.919], [-3.114, 3.082, 10.919], [-1.869, 0.616, 10.919], [-6.852, 4.316, 10.919], [-5.606, 1.85, 10.919], [-4.36, 5.549, 10.919], [-9.344, 3.082, 10.919], [-8.098, 0.616, 10.919], [-13.081, 4.316, 10.919], [-11.835, 1.85, 10.919], [-10.589, 5.549, 10.919], [-15.572, 3.082, 10.919], [-14.327, 0.616, 10.919], [-19.31, 4.316, 10.919], [-18.064, 1.85, 10.919], [-16.818, 5.549, 10.919], [-21.801, 3.082, 10.919], [-20.556, 0.616, 10.919], [0.0, 0.0, 8.93], [-23.67, 3.699, 8.93], [-22.424, 1.233, 8.93], [-2.492, 4.932, 8.93], [-1.246, 2.466, 8.93], [-6.229, 0.0, 8.93], [-4.983, 3.699, 8.93], [-3.737, 1.233, 8.93], [-8.721, 4.932, 8.93], [-7.475, 2.466, 8.93], [-12.458, 0.0, 8.93], [-11.212, 3.699, 8.93], [-9.966, 1.233, 8.93], [-14.95, 4.932, 8.93], [-13.704, 2.466, 8.93], [-18.687, 0.0, 8.93], [-17.441, 3.699, 8.93], [-16.195, 1.233, 8.93], [-21.178, 4.932, 8.93], [-19.933, 2.466, 8.93], [-24.293, 1.85, 7.0], [-23.047, 5.549, 7.0], [-21.801, 3.082, 7.0], [-1.869, 0.616, 7.0], [-0.623, 4.316, 7.0], [-5.606, 1.85, 7.0], [-4.36, 5.549, 7.0], [-3.114, 3.082, 7.0], [-8.098, 0.616, 7.0], [-6.852, 4.316, 7.0], [-11.835, 1.85, 7.0], [-10.589, 5.549, 7.0], [-9.344, 3.082, 7.0], [-14.327, 0.616, 7.0], [-13.081, 4.316, 7.0], [-18.064, 1.85, 7.0], [-16.818, 5.549, 7.0], [-15.572, 3.082, 7.0], [-20.556, 0.616, 7.0], [-19.31, 4.316, 7.0]]}, "structure_after_dft": {"cell_A": [[0.0, 6.165, 0.0], [-24.916, 0.0, 0.0], [0.0, 0.0, 27.599]], "symbols": ["As", "As", "As", "As", "As", "As", "As", "As", "As", "As", "As", "As", "As", "As", "As", "As", "As", "As", "As", "As", "As", "As", "As", "As", "As", "As", "As", "As", "Pt", "Pt", "Pt", "Pt", "Pt", "Pt", "Pt", "Pt", "Pt", "Pt", "Pt", "Pt", "Pt", "Pt", "Pt", "Pt", "Pt", "Pt", "Pt", "Pt", "Pt", "Pt", "Pt", "Pt", "Pt", "Pt", "Pt", "Pt", "Pt", "Pt", "Pt", "Pt", "Pt", "Pt", "Pt", "Pt", "Pt", "Pt", "Pt", "Pt", "Pt", "Pt", "Pt", "Pt", "Pt", "Pt", "Pt", "Pt", "Pt", "Pt", "Pt", "Pt", "Pt", "Pt", "Pt", "Pt", "Pt", "Pt", "Pt", "Pt", "Pt", "Pt", "Pt", "Pt", "Pt", "Pt", "Pt", "Pt", "Pt", "Pt", "Pt", "Pt", "Pt", "Pt", "Pt", "Pt", "Pt", "Pt", "Pt", "Pt", "Pt", "Pt", "Pt", "Pt", "Pt", "Pt", "Pt", "Pt", "Pt", "Pt", "Pt", "Pt", "Pt", "Pt", "Pt", "Pt", "Pt", "Pt", "Pt", "Pt", "Pt", "Pt", "Pt", "Pt", "Pt", "Pt", "Pt", "Pt", "Pt", "Pt", "Pt", "Pt", "Pt", "Pt", "Pt", "Pt", "Pt", "Pt", "Pt", "Pt"], "positions_A": [[-22.184, 5.419, 18.998], [-20.493, 6.4, 20.521], [-23.904, 8.504, 18.872], [-22.266, 9.531, 20.445], [-18.71, 5.385, 19.125], [-16.973, 6.406, 20.494], [-20.473, 8.452, 19.169], [-18.686, 9.468, 20.482], [-15.205, 5.261, 19.214], [-13.403, 6.244, 20.521], [-16.932, 8.455, 18.971], [-15.277, 9.369, 20.558], [-11.677, 5.202, 18.975], [-9.991, 6.227, 20.508], [-13.493, 8.334, 19.222], [-11.704, 9.36, 20.513], [-8.196, 5.216, 19.176], [-6.228, 6.276, 20.217], [-9.94, 8.282, 19.129], [-8.108, 9.312, 20.505], [-4.382, 5.446, 18.59], [-2.641, 6.416, 20.369], [-6.379, 8.421, 18.974], [-4.462, 9.519, 20.16], [-0.945, 5.375, 18.932], [0.859, 6.436, 20.322], [-2.632, 8.385, 18.911], [-0.83, 9.51, 20.318], [-2.488, 4.902, 16.907], [-1.237, 2.445, 16.893], [0.011, -0.006, 16.853], [-4.987, 3.669, 16.88], [-3.757, 1.22, 16.903], [-8.697, 4.946, 16.898], [-7.481, 2.457, 16.865], [-6.218, -0.007, 16.854], [-11.166, 3.747, 16.945], [-9.961, 1.266, 16.892], [-14.947, 4.945, 16.897], [-13.667, 2.482, 16.901], [-12.443, 0.024, 16.881], [-17.434, 3.698, 16.94], [-16.172, 1.244, 16.89], [-21.165, 4.932, 16.87], [-19.932, 2.463, 16.88], [-18.666, 6.166, 16.881], [-23.666, 3.707, 16.864], [-22.452, 1.217, 16.98], [-1.869, 0.616, 14.873], [-0.623, 4.316, 14.873], [-24.293, 1.85, 14.873], [-4.36, 5.549, 14.873], [-3.114, 3.082, 14.873], [-8.098, 0.616, 14.873], [-6.852, 4.316, 14.873], [-5.606, 1.85, 14.873], [-10.589, 5.549, 14.873], [-9.344, 3.082, 14.873], [-14.327, 0.616, 14.873], [-13.081, 4.316, 14.873], [-11.835, 1.85, 14.873], [-16.818, 5.549, 14.873], [-15.572, 3.082, 14.873], [-20.556, 0.616, 14.873], [-19.31, 4.316, 14.873], [-18.064, 1.85, 14.873], [-23.047, 5.549, 14.873], [-21.801, 3.082, 14.873], [-1.246, 2.466, 12.901], [0.0, 0.0, 12.901], [-23.67, 3.699, 12.901], [-3.737, 1.233, 12.901], [-2.492, 4.932, 12.901], [-7.475, 2.466, 12.901], [-6.229, 0.0, 12.901], [-4.983, 3.699, 12.901], [-9.966, 1.233, 12.901], [-8.721, 4.932, 12.901], [-13.704, 2.466, 12.901], [-12.458, 0.0, 12.901], [-11.212, 3.699, 12.901], [-16.195, 1.233, 12.901], [-14.95, 4.932, 12.901], [-19.933, 2.466, 12.901], [-18.687, 0.0, 12.901], [-17.441, 3.699, 12.901], [-22.424, 1.233, 12.901], [-21.178, 4.932, 12.901], [-0.623, 4.316, 10.944], [-24.293, 1.85, 10.944], [-23.047, 5.549, 10.944], [-3.114, 3.082, 10.944], [-1.869, 0.616, 10.944], [-6.852, 4.316, 10.944], [-5.606, 1.85, 10.944], [-4.36, 5.549, 10.944], [-9.344, 3.082, 10.944], [-8.098, 0.616, 10.944], [-13.081, 4.316, 10.944], [-11.835, 1.85, 10.944], [-10.589, 5.549, 10.944], [-15.572, 3.082, 10.944], [-14.327, 0.616, 10.944], [-19.31, 4.316, 10.944], [-18.064, 1.85, 10.944], [-16.818, 5.549, 10.944], [-21.801, 3.082, 10.944], [-20.556, 0.616, 10.944], [0.0, 0.0, 8.993], [-23.67, 3.699, 8.993], [-22.424, 1.233, 8.993], [-2.492, 4.932, 8.993], [-1.246, 2.466, 8.993], [-6.229, 0.0, 8.993], [-4.983, 3.699, 8.993], [-3.737, 1.233, 8.993], [-8.721, 4.932, 8.993], [-7.475, 2.466, 8.993], [-12.458, 0.0, 8.993], [-11.212, 3.699, 8.993], [-9.966, 1.233, 8.993], [-14.95, 4.932, 8.993], [-13.704, 2.466, 8.993], [-18.687, 0.0, 8.993], [-17.441, 3.699, 8.993], [-16.195, 1.233, 8.993], [-21.178, 4.932, 8.993], [-19.933, 2.466, 8.993], [-24.293, 1.85, 7.075], [-23.047, 5.549, 7.075], [-21.801, 3.082, 7.075], [-1.869, 0.616, 7.075], [-0.623, 4.316, 7.075], [-5.606, 1.85, 7.075], [-4.36, 5.549, 7.075], [-3.114, 3.082, 7.075], [-8.098, 0.616, 7.075], [-6.852, 4.316, 7.075], [-11.835, 1.85, 7.075], [-10.589, 5.549, 7.075], [-9.344, 3.082, 7.075], [-14.327, 0.616, 7.075], [-13.081, 4.316, 7.075], [-18.064, 1.85, 7.075], [-16.818, 5.549, 7.075], [-15.572, 3.082, 7.075], [-20.556, 0.616, 7.075], [-19.31, 4.316, 7.075]]}}], "notes_on_the_results": {"notes": ["in the first cell, the atoms of the sheet's lowest plane lie from 1.70 to 2.33 Å over the contact's top plane, and the barriers are means over places that differ by up to 0.19 eV", "in the second cell, the atoms of the sheet's lowest plane lie from 1.70 to 2.33 Å over the contact's top plane, and the barriers are means over places that differ by up to 0.19 eV", "the sheet is bound by over 2 J/m², so mixed states probably fill its gap, and the barriers only say where the free sheet's edges would lie"]}, "run_times": ["starting structure from the learned potential PET-MAD, 2 runs (128 to 148 atoms): 66 to 158 s each on 16 vCPUs (AMD EPYC, Intel Xeon).", "r²SCAN+rVV10 relaxation in our DFT code, 2 runs (128 to 148 atoms): 1,231 to 1,727 s each on 60 vCPUs (Intel Xeon).", "r²SCAN+rVV10 single point in our DFT code, 2 runs (128 to 148 atoms): 329 to 449 s each on 60 vCPUs (AMD EPYC, Intel Xeon).", "r²SCAN+rVV10 single points on the whole and its two parts in our DFT code, 2 runs (128 to 148 atoms): 830 to 1,656 s each on 60 vCPUs (AMD EPYC, Intel Xeon)."]}